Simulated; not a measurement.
{"formula": "Cs3FeO4", "space_group": "Imm2", "property": "band gap", "method": {"name": "HSE06, without phonons or spin–orbit coupling", "program": "dft", "known_error": "In our tests on 44 magnetic insulators of 3d metals, HSE06 missed the measured gap, mostly an edge of absorption, by 0.7 eV on average, and was usually too wide."}, "notes": ["Whether the gap is direct is judged in the zone of the magnetic cell, which is twice as large as the crystal's primitive cell and folds its bands.", "The remaining notes are on the crystal's structure and ground state.", "r²SCAN+U can choose the wrong magnetic order, or give one to a crystal that really has none."], "values": {"band_gap_eV": 2.3, "gap_type": "indirect, but nearly direct", "least_direct_gap_eV": 2.31, "sizes_of_the_largest_moments_within_atomic_spheres_μB": {"Fe": 2.31, "O": 0.14}}, "structure": {"cell": {"a": 6.238, "b": 9.119, "c": 6.564}, "sites": [["Cs", "2a", 0, 0, 0], ["Cs", "4d", 0, 0.242, 0.4826], ["Fe", "2b", 0, 0.5, 0.026], ["O", "4c", 0.2795, 0, 0.6772], ["O", "4d", 0, 0.3299, 0.9056]], "relaxed_in": "r²SCAN+U (U = 2.5 eV on Fe)", "starting_structure": "a calculated one from the Open Quantum Materials Database"}, "ground_state": {"method": "r²SCAN+U", "program": "dft", "energy_above_hull_meV_per_atom": 37, "band_gap_eV": 0.96, "magnetic_order": "antiferromagnetic"}, "notes_on_the_results": {"notes": ["The remaining notes are on the crystal's structure and ground state.", "The crystal lies 37 meV per atom above another structure of this formula, one built by analogy with a form of Cs₃NbO₄, in space group P2_1/c."]}, "run_times": {"this_property": ["HSE06 single point with band energies (16 atoms, 24 k-points, bands at 5 k-points, spin-polarised): 89 s on 16 vCPUs (Intel Xeon)."]}}